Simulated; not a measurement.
{"formula": "RbIn2Sn2Br7", "space_group": "Imm2", "property": "spin–orbit splittings at the band edges", "method": {"name": "r²SCAN with spin–orbit coupling", "program": "dft", "known_error": "In our tests on 11 semiconductors with no atom heavier than tellurium, r²SCAN's split-off energies were typically 5% under the measured ones (in Carrier and Wei, arXiv:cond-mat/0403409), while its gaps are usually too narrow, and its spin splittings have had only one test against measurement (Sakano et al., arXiv:1205.3005)."}, "notes": ["The bands, and so the gap, were made self-consistent with spin–orbit coupling, with no atom moved.", "Coordinates of k are in the reciprocal axes of the conventional cell.", "The remaining notes are on the crystal's structure and ground state.", "The gap of a halide in r²SCAN+rVV10 is typically 25 to 35% too narrow, by our tests.", "With spin–orbit coupling a gap in r²SCAN+rVV10 is usually too narrow, so it needn't be nearer the real one than the gap without."], "structure": {"cell": {"a": 5.79, "b": 23.911, "c": 6.365}, "sites": [["Rb", "2a", 0, 0, 0], ["In", "4d", 0, 0.2894, 0.4435], ["Sn", "4d", 0, 0.3844, 0.0542], ["Br", "2b", 0, 0.5, 0.1606], ["Br", "4d", 0, 0.1149, 0.5809], ["Br", "4d", 0, 0.2624, 0.9008], ["Br", "4d", 0, 0.4132, 0.6438]], "relaxed_in": "r²SCAN+rVV10", "starting_structure": "a calculated one from the Alexandria database"}, "values": {"r²SCAN_gap_without_the_coupling_eV": 1.66, "r²SCAN_gap_with_the_coupling_eV": 1.49, "valence_top_at": "zone-boundary point k = (0.5, 0.5, 0.5)", "conduction_bottom_at": "zone-boundary point k = (0.5, 0.5, 0.5)", "valence_spin_splitting_meV": 46, "conduction_spin_splitting_meV": 120}, "ground_state": {"method": "r²SCAN+rVV10", "program": "dft", "energy_above_hull_meV_per_atom": 78, "magnetic_order": "none"}, "notes_on_the_results": {"notes": ["Without the coupling, neither edge is a threefold level that lies clear of the other bands, so no split-off energy is given.", "Spins at the valence edge: the band's two branches lie 46 meV apart, with their spins along [0 0 1]. The edge is a valley away from the k-points at which time reversal makes them meet, so it has no linear coefficient. Of such points the band comes nearest to the edge at the zone-boundary point k = (0.5, 0, 0.5), 21 meV lower, near which its branches part by 2αk, with α of 0.27 eV Å along [0 1 0], 0.14 along [1 0 2], and next to nothing at right angles to both.", "Spins at the conduction edge: the band's two branches lie 122 meV apart, with their spins along [0 0 1]. The edge is a valley away from the k-points at which time reversal makes them meet, so it has no linear coefficient. Of such points the band comes nearest to the edge at the zone-boundary point k = (0.5, 0, 0.5), 66 meV higher, near which its branches part by 2αk, with α of 1.09 eV Å roughly along [3 0 −1], 0.80 along [0 1 0], and next to nothing at right angles to both."]}, "run_times": {"this_property": ["r²SCAN single point, 2 runs (12 atoms): 16 s (25 k-points) and 29 s (100 k-points) on 4 vCPUs (Intel Xeon).", "r²SCAN single point with band energies (12 atoms, 25 k-points, bands at 60 k-points): 18 s on 16 vCPUs (Intel Xeon).", "r²SCAN single point with band energies (12 atoms, 25 k-points, bands at 26 k-points): 36 s on 4 vCPUs (Intel Xeon).", "r²SCAN+SOC single point with band energies (12 atoms, 25 k-points, with a search for the band edges over many further k-points): 81 s on 16 vCPUs (Intel Xeon).", "Together these used 32 vCPU-minutes."]}}